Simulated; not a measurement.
{"formula": "ScNbO4", "space_group": "Cmmm", "property": "effective masses", "method": {"name": "r²SCAN without spin–orbit coupling or phonons, as the bare bands' conductivity masses, averaged over each edge's carriers at 300 K", "program": "The DFT code and BoltzTraP2 26.3.1", "known_error": "In our tests against HSE06 with spin–orbit coupling, r²SCAN's mean masses were 8% off for the electrons of 12 semiconductors and 13% off for the holes of nine, which were mostly too light."}, "notes": ["A carrier's mass is the harmonic mean over directions.", "The distance to the next band is the least at one k-point, among the states within 0.1 eV of the edge.", "Coordinates of k are in the reciprocal axes of the conventional cell.", "The remaining notes are on the crystal's structure and ground state.", "The gap in r²SCAN is typically 20 to 30% too narrow, by our tests."], "values": {"electron_mass_mₑ": 1.0, "electron_masses_by_direction_mₑ": {"along c": 0.68, "along b": 0.84, "along a": 3.5}, "electron_density_of_states_mass_mₑ": 1.1, "effective_density_of_conduction_states_at_300_K_per_cm3": 3.1e+19, "conduction_bottom_at": "zone-boundary point k = (0, 1, 0)", "distance_to_the_next_conduction_band_eV": 0.75, "hole_mass_mₑ": 2.0, "hole_masses_by_direction_mₑ": {"along b": 1.8, "along c": 2.0, "along a": 2.4}, "hole_density_of_states_mass_mₑ": 2.0, "effective_density_of_valence_states_at_300_K_per_cm3": 7.3e+19, "valence_top_at": "Γ", "distance_to_the_next_valence_band_eV": 0.51}, "structure": {"cell": {"a": 6.654, "b": 6.849, "c": 3.125}, "sites": [["Sc", "2a", 0, 0, 0], ["Nb", "2c", 0.5, 0, 0.5], ["O", "4h", 0.2066, 0, 0.5], ["O", "4i", 0, 0.3132, 0]], "relaxed_in": "r²SCAN", "starting_structure": "a calculated one from the Alexandria database"}, "ground_state": {"method": "r²SCAN", "program": "dft", "energy_above_hull_meV_per_atom": 58, "magnetic_order": "none"}, "notes_on_the_results": {"notes": ["The remaining notes are on the crystal's structure and ground state.", "The crystal lies 58 meV per atom above another structure of this formula, one from the Materials Project in space group P2/c."]}, "run_times": {"this_property": ["r²SCAN single point with band energies, 5 runs (6 atoms, 128 k-points): from 9 s (bands at 128 k-points) to 15 s (bands at 320 k-points) on 4 vCPUs (AMD EPYC), summing to 60 s.", "BoltzTraP2, band interpolation and Boltzmann transport (6 atoms, 2 bands, 627 irreducible k-points): 9 s on 4 vCPUs (AMD EPYC).", "Together these used 4.6 vCPU-minutes."]}}